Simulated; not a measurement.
{"formula": "DyGa3", "space_group": "P6_3/mmc", "property": "orbital make-up of the electronic states", "method": {"name": "r²SCAN, with Löwdin's projections of the states", "program": "our DFT code", "known_error": "In our tests on 61 crystals, our DFT code and VASP agreed within 0.05 eV on a centre and 1 point on a share nine times in ten, but another choice of orbitals often changes a share by 10 to 60% of itself, and typically moves a centre by 0.1 eV, or by 0.3 for an early metal's d and 0.7 for a metal's p."}, "notes": ["Our DFT code projects the states on free atoms' orbitals, made orthogonal by Löwdin's method, and our own script averages over energy, so counts and shares are approximate.", "A shell's centre is the mean energy of the middle 80% of its filled states, over all its element's atoms, and its marks are the means around their 10% and 90% points. Its count includes its share of the bonds, so a formally empty shell has one too.", "Energies are from the Fermi level, and states are counted down to −17 eV. A shell may have gaps between its marks, so its centre is a mean and needn't be a level. Weight in a distant band can pull a mark far out, and the centre too.", "Densities of states are of both spins, and are converged to about 5%, except beside narrow peaks and in dips. Those at the Fermi level are averaged over about 0.1 eV, so beside a steep edge they take in its tail.", "The rest of the states lies in shells that aren't named, such as most elements' outer s, or in no orbital, as between the atoms. Most metals' empty p shells aren't projected on, so their neighbours' counts and shares take in part of that weight.", "The d shell of Dy is wide enough to take in part of the neighbours' states, so its weight in the filled states and at the Fermi level can be too high.", "The remaining notes are on the crystal's structure and ground state.", "Dy is calculated as trivalent, with its 4f electrons held in the core, so their moment and levels are left out. Its PAW file is pslibrary's, regenerated with an added f projector that was set by agreement with VASP."], "values": {"filled_shells": {"Dy 5d": {"electrons_per_atom": 2.4, "centre_eV": -2.67, "lower_mark_eV": -6.8, "upper_mark_eV": -0.6}, "Ga 4s": {"electrons_per_atom": 1.1, "centre_eV": -6.28, "lower_mark_eV": -10.1, "upper_mark_eV": -2.4}, "Ga 4p": {"electrons_per_atom": 2.0, "centre_eV": -3.49, "lower_mark_eV": -8.4, "upper_mark_eV": -0.9}}, "states_at_the_fermi_level_per_eV_per_atom": 0.21, "mean_states_per_eV_per_atom_in_ranges_from_the_fermi_level": {"−1.5 to 0 eV": 0.39, "−0.3 to 0 eV": 0.22, "0 to 0.3 eV": 0.28, "0 to 1.5 eV": 0.34}, "shares_at_the_fermi_level_percent": {"Ga 4p": 52, "Dy 5d": 30, "Ga 4s": 14, "the rest": 4}, "states_at_the_fermi_level_per_eV_per_atom_of_its_element": {"Dy 5d": 0.25, "Ga 4s": 0.039, "Ga 4p": 0.15}}, "structure": {"cell": {"a": 6.185, "c": 22.806}, "sites": [["Dy", "2b", 0, 0, 0.25], ["Dy", "4f", "1/3", "2/3", 0.0418], ["Dy", "4f", "1/3", "2/3", 0.6497], ["Ga", "6h", 0.4788, 0.9576, 0.25], ["Ga", "12k", 0.142, 0.284, 0.5524], ["Ga", "12k", 0.1745, 0.349, 0.1489]], "relaxed_in": "r²SCAN", "starting_structure": "a calculated one from the Materials Project"}, "ground_state": {"method": "r²SCAN", "program": "our DFT code", "energy_above_hull_meV_per_atom": 6, "magnetic_order_without_4f_moments": "none"}, "notes_on_the_results": {"notes": ["Within 1.5 eV of the Fermi level the density of states, per eV and atom and averaged over about 0.1 eV, is highest (0.60) at −1.25 eV. Within 1.5 eV of the Fermi level it is lowest (0.21) at −0.05 eV.", "The remaining notes are on the crystal's structure and ground state.", "The crystal lies 6 meV per atom above another structure of this formula, one from the Materials Project in space group P6_3/mmc too but with its atoms arranged differently."]}, "run_times": {"this_property": ["Our DFT code, r²SCAN single point with density of states (40 atoms, 147 k-points, 432-point k-mesh for the density of states): 98 s on 16 vCPUs (AMD EPYC)."]}}